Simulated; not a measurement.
{"formula": "CsFe(CN)3", "space_group": "Fm-3m", "property": "spin–orbit splittings at the band edges", "method": {"name": "r²SCAN with spin–orbit coupling", "program": "dft", "known_error": "In our tests on 11 semiconductors with no atom heavier than tellurium, r²SCAN's split-off energies were typically 5% under the measured ones (in Carrier and Wei, arXiv:cond-mat/0403409), while its gaps are usually too narrow, and its spin splittings have had only one test against measurement (Sakano et al., arXiv:1205.3005)."}, "notes": ["The bands, and so the gap, were made self-consistent with spin–orbit coupling, with no atom moved.", "The crystal has an inversion, which with time reversal keeps every level twofold, so no band's spins are split.", "The remaining notes are on the crystal's structure and ground state.", "The gap in r²SCAN is typically 20 to 30% too narrow, by our tests."], "structure": {"cell": {"a": 9.977}, "sites": [["Cs", "8c", 0.25, 0.25, 0.25], ["Fe", "4a", 0, 0, 0], ["Fe", "4b", 0.5, 0.5, 0.5], ["C", "24e", 0.1897, 0, 0], ["N", "24e", 0.3069, 0, 0]], "relaxed_in": "r²SCAN", "starting_structure": "a calculated one from the Open Quantum Materials Database"}, "values": {"r²SCAN_gap_without_the_coupling_eV": 2.81, "r²SCAN_gap_with_the_coupling_eV": 2.77, "valence_top_at": "Γ", "conduction_bottom_at": "Γ", "valence_split_off_energy_eV": 0.076, "valence_spin_splitting_meV": 0, "valence_spin_splitting_coefficient_α_eV_Å": 0, "conduction_spin_splitting_meV": 0, "conduction_spin_splitting_coefficient_α_eV_Å": 0}, "ground_state": {"method": "r²SCAN", "program": "dft", "energy_above_hull_meV_per_atom": 0, "magnetic_order": "none"}, "notes_on_the_results": {"notes": ["Without the coupling, the valence edge at Γ is a threefold level. With it, the edge there is twofold, counting spins, and a fourfold level lies 76 meV lower, which is the split-off energy. The coupling has the reverse of its sign in p orbitals, so papers often give this energy a minus sign.", "Without the coupling, the conduction edge isn't a threefold level that lies clear of the other bands, so it gets no split-off energy."]}, "run_times": {"this_property": ["r²SCAN+SOC single point with band energies (16 atoms, 4×4×4 k-mesh, with a search for the band edges over many further k-points): 5 s on 16 vCPUs (AMD EPYC)."]}}